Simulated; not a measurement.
{"formula": "Ba2YNbO6", "space_group": "Fm-3m", "property": "core-level binding energy in X-ray photoemission", "of": {"line": "O 1s"}, "method": {"name": "HSE06 without the valence electrons' spin–orbit coupling, with a core electron taken out of one atom in a supercell of 40 atoms, and the valence electrons relaxed (ΔSCF)", "program": "dft", "known_error": "In our tests without moments, this calculation in HSE06 missed 25 measured lines of B to Ti by 0.45 eV on average, mostly on the low side."}, "notes": ["The hole leaves the supercell charged. The DFT code adds 0.55 eV for its periodic images, with the electrons' permittivity of 4.4 that it gives in r²SCAN.", "Counted from the valence band's top, an energy tells as much of that top as of the atom's charge, and a spectrum that is counted from the Fermi level would lie higher.", "The energies are the calculation's own, with no measured line to set their scale. In the supercell, the DFT code's search for a lower state of the electrons was off. Satellites, vibrations and surfaces are left out.", "The remaining notes are on the crystal's structure and ground state.", "In a wide-gap oxide of Ti, V, Nb, Ta, Mo or W, the gap in r²SCAN is typically 0 to 15% below the measured edge of absorption, by our tests."], "structure": {"cell": {"a": 8.46}, "sites": [["Ba", "8c", 0.25, 0.25, 0.25], ["Y", "4a", 0, 0, 0], ["Nb", "4b", 0.5, 0.5, 0.5], ["O", "24e", 0.2641, 0, 0]], "relaxed_in": "r²SCAN", "starting_structure": "a measured one from the Crystallography Open Database"}, "values": {"binding_energy_from_the_valence_band_top_eV": 526.15, "counted_from": "the valence band's top"}, "ground_state": {"method": "r²SCAN", "program": "dft", "energy_above_hull_meV_per_atom": 0, "magnetic_order": "none"}, "notes_on_the_results": {"notes": ["The same calculation in plain r²SCAN gives 527.53 eV. Part of that difference is the core's own, and alike in all of the element's crystals."]}, "run_times": {"this_property": ["HSE06 single point (10 atoms, 32 k-points): 9 s on 16 vCPUs (AMD EPYC).", "r²SCAN DFPT permittivity and Born charges with their ground state (10 atoms, 4×4×4 k-mesh, 4×4×4 k-mesh for the field's response in a reduced basis): 1.8 min on 4 vCPUs (Intel Xeon).", "pydefect, image-charge correction: 2 s on 4 vCPUs (AMD EPYC).", "HSE06 ΔSCF core-level binding energy from a ground state and a spin-polarised core-hole run (40 atoms, 2×2×2 k-mesh): 11 min on 16 vCPUs (Intel Xeon).", "r²SCAN single point (10 atoms, 32 k-points): 4 s on 4 vCPUs (Intel Xeon).", "r²SCAN ΔSCF core-level binding energy from a ground state and a spin-polarised core-hole run (40 atoms, 2×2×2 k-mesh): 26 s on 16 vCPUs (AMD EPYC).", "Together these used 3.2 vCPU-hours."]}}